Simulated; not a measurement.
{"formula": "MgFe2O4", "space_group": "Imma", "property": "the optical frequencies, with the atoms that move in each", "method": {"name": "lattice dynamics at Γ, starting from the crystal as relaxed in PBE0", "program": "our DFT code", "run_in": "PBE0", "as_run": ["Our DFT code calculated the vibrations at Γ by perturbation theory in PBE0, for the relaxed crystal, in its magnetic order. The force constants come from a coarser k-mesh than usual, on which soft polar vibrations come out too soft."], "in_general": "The harmonic frequencies at the zone centre of the primitive cell are calculated in the ground state's own method and magnetic order, for a metal or an insulator. They leave out the longitudinal shift, anharmonicity and the rest of the zone, so they can't show that a crystal is stable. Against 15 or more crystals' measurements, r²SCAN's and HSE06's highest frequency was typically 2 or 3% off, more if soft. Our DFT code gives the force constants, or VASP the forces on displaced atoms, from which our own scripts take them. The scripts impose the crystal's symmetry and the acoustic sum rule, and find the modes.", "caveats": ["The real crystal is a cubic spinel that is mostly inverse, with Mg and Fe mixed on the octahedral sites. This is an ordered model of the wholly inverse one, in Imma, whose a and b axes lie at 45° to the cube's."]}, "notes": ["Our DFT code calculated the vibrations at Γ by perturbation theory in PBE0, for the relaxed crystal, in its magnetic order. The force constants come from a coarser k-mesh than usual, on which soft polar vibrations come out too soft."], "structure": {"cell": {"a": 5.913, "b": 5.916, "c": 8.347}, "sites": [["Mg", "4a", 0, 0, 0], ["Fe", "4c", 0.25, 0.25, 0.25], ["Fe", "4e", 0, 0.25, 0.6192], ["O", "8h", 0, 0.0133, 0.2489], ["O", "8i", 0.2417, 0.25, 0.0121]], "relaxed_in": "PBE0", "starting_structure": "a guess, made by putting its elements into the structure of NiFe2O4 from the Materials Project"}, "values": {"lowest_optical_vibration_at_Γ_in_cm⁻¹": 142, "highest_vibration_at_Γ_without_the_longitudinal_shift_in_cm⁻¹": 719}, "notes_on_the_results": {"notes": ["Optical vibrations at Γ in cm⁻¹, each with the element that has the largest share of its kinetic energy: 142 (86% Fe), 152 (74% Fe), 188 (57% Mg), 193 (93% Fe), 212 (76% Fe), 219 (77% Fe), 221 (79% Fe), 225 (70% Fe), 238 (47% Fe), 278 (60% Fe), 283 (59% Mg), 318 (79% O), 321 (100% O), 322 (99% O), 329 (100% O), 335 (100% O), 346 (98% O), 378 (61% O), 388 (60% O), 394 (70% O), 402 (74% O), 403 (49% O), 410 (49% Fe), 428 (58% Mg), 431 (46% Fe), 473 (84% O), 484 (83% O), 489 (81% O), 491 (70% Mg), 496 (97% O), 507 (89% O), 514 (86% O), 528 (85% O), 549 (95% O), 551 (84% O), 575 (95% O), 614 (95% O), 693 (99% O), 719 (100% O). In a polar crystal these are the transverse frequencies.", "Each element's frequency in cm⁻¹, if one of its atoms moved in every primitive cell, all in step, with the other atoms held, as a root mean square over sites and directions: Mg 360, Fe 285 and O 457. The root mean square of all the frequencies at Γ, with the three acoustic ones as zero, is 402 cm⁻¹."]}, "run_times": {"this_calculation": ["Our DFT code, PBE0 DFPT Γ-point phonons with their ground state (14 atoms, 3×3×3 k-mesh, spin-polarised): 11 min on 16 vCPUs (AMD EPYC)."]}}